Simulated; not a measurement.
{"material": "I4/mmm HfH₂(101) on Pmmn CuTe(001)", "family": "joints between two conductors", "design": {"substrate": "CuTe", "film": "HfH2", "fit": 1}, "method": "One abrupt interface between two stoichiometric slabs in vacuum, at 0 K, with the film strained to the substrate. Indices are on the axes of each space group's standard setting. Each crystal was relaxed beforehand in r²SCAN+rVV10 in VASP. The learned potential PET-MAD ranked its faces and endings, and with D3 chose the arrangement, and but for magnetic metals and some other magnets set the film's thinning and inner displacements and each slab's far face, which DFT holds as they are. r²SCAN+rVV10 in our DFT code (PAW, 480 eV, dipole correction) relaxed up to 6 Å on each side of the interface, and the same atoms of each slab alone, for up to three pairs of endings. The values are those of the pair with the highest work of separation less the cost of its two cuts, which is the potential's less what the bare slabs gain in DFT.", "check_against_measurements": {"summary": "The works were compared with published values for 30 pairs. The 6 pairs of solid elements, whose values rest on estimated surface energies, were 0.27 J/m² off (root mean square), but the 24 of a metal on a carbide, nitride or boride, mostly measured as liquid drops and then raised by 28% (the median by which the solid metals' calculated surface energies exceed their liquids' measured surface tensions), were 1.3 J/m² too high on average, and their differences hardly beat predicting none (1.15 against 1.26 J/m²). The work functions of 41 faces, nearly all of elements, were 0.31 eV off, and 0.11 eV too low on average. Works between other compounds, and the distance, are unchecked. About a fifth of the library was added after this comparison: most of its magnets, ordered alloys and semimetals, every crystal of over 24 atoms, and those with Pr, Nd or a noble gas.", "properties": {"work of separation": {"bar": "missed, with an error in a change of 1.18 J/m², against a bar of 0.45 and 1.44 for predicting no change", "least_change_taken_as_resolved": "1.45 J/m²"}, "contact potential": {"bar": "missed, with an error in a change of 0.41 eV, against a bar of 0.30 and 0.82 for predicting no change", "least_change_taken_as_resolved": "0.45 eV"}}}, "warnings": ["Nothing tests how far the two crystals would react in time, or whether this interface could be grown. Other faces, endings or oxygen contents can give very different values."], "substrate": {"formula": "CuTe", "space_group": "Pmmn", "lattice_lengths_A": [3.195, 3.984, 7.101], "face": "(001)", "cells_in_the_ending": 1, "outer_planes_before_relaxing": "Te, Cu at 1.7 Å, Cu at 2.2 Å", "on_the_relaxed_bare_face": "each element's outermost atom lies at a depth of 0.0 Å for Te and 1.7 Å for Cu", "bare_work_function_eV": 4.66}, "film": {"formula": "HfH2", "space_group": "I4/mmm", "lattice_lengths_A": [3.45, 3.45, 4.309], "face": "(101)", "cells_in_the_ending": 1, "outer_planes_before_relaxing": "H, Hf at 0.7 Å, H at 1.3 Å, H at 2.7 Å", "on_the_relaxed_bare_face": "each element's outermost atom lies at a depth of 0.0 Å for H and 0.8 Å for Hf", "note": "The lattice lengths are the unstrained crystal's, and the bare levels the strained film's.", "bare_work_function_eV": 3.73}, "fit": "13 cells of HfH₂(101) on 10 of CuTe(001), with [31-3] along [120], in 127.3 Å² and 236 atoms; the film is strained by +1.5% and +1.3% in the plane and −1.2% along its normal", "values": {"work_of_separation_J_per_m2": 0.86, "shortest_distance_across_A": 2.53, "contact_potential_eV": -0.93}, "standard_errors": {}, "definitions": {"work_of_separation_J_per_m2": "The energy to part the interface into two relaxed slabs, with the film still strained.", "shortest_distance_across_A": "The shortest distance between an atom of the substrate and one of the film.", "contact_potential_eV": "The film's work function less the substrate's, on the bare faces that join."}, "search": ["the learned potential PET-MAD, with D3's dispersion, relaxed 32 placings, and has a work of separation of 1.21 J/m² for this one", "CuTe ends, before relaxing and in one cell of its face, in Te, Cu at 1.7 Å, Cu at 2.2 Å", "HfH₂ ends, before relaxing and in one cell of its face, in H, Hf at 0.7 Å, H at 1.3 Å, H at 2.7 Å"], "other_endings": [], "bonding": "shortest distance across 2.53 Å (H–Te, the film's atom first); contacts within 1.17 times their covalent radii and 0.7 Å of both atoms' shortest: Hf–Te 13.4 per nm² at 2.90–3.19 Å", "structure": {"cell_A": [[3.195, 7.969, 0.0], [-12.779, 7.969, 0.0], [0.0, 0.0, 35.84]], "symbols": "Te Cu Cu Te Te Cu Cu Te Te Cu Cu Te Te Cu Cu Te Te Cu Cu Te Te Cu Cu Te Te Cu Cu Te Te Cu Cu Te Te Cu Cu Te Te Cu Cu Te Te Cu Cu Te Te Cu Cu Te Te Cu Cu Te Te Cu Cu Te Te Cu Cu Te Te Cu Cu Te Te Cu Cu Te Te Cu Cu Te Te Cu Cu Te Te Cu Cu Te H Hf H H Hf H H Hf H H Hf H H Hf H H Hf H H Hf H H Hf H H Hf H H Hf H H Hf H H Hf H H Hf H H Hf H H Hf H H Hf H H Hf H H Hf H H Hf H H Hf H H Hf H H Hf H H Hf H H Hf H H Hf H H Hf H H Hf H H Hf H H Hf H H Hf H H Hf H H Hf H H Hf H H Hf H H Hf H H Hf H H Hf H H Hf H H Hf H H Hf H H Hf H H Hf H H Hf H H Hf H H Hf H H Hf H H Hf H H Hf H H Hf H H Hf H H Hf H H Hf H", "substrate_atoms": 80, "positions_from_the_learned_potential_A": [[-7.99, 7.96, 6.76], [-7.99, 9.95, 8.42], [-9.58, 7.96, 8.94], [-9.59, 9.95, 10.59], [-8.01, 7.96, 13.77], [-8.33, 9.9, 15.41], [-9.74, 7.88, 15.91], [-9.01, 9.52, 17.98], [-7.99, 11.94, 6.76], [-7.99, 13.93, 8.42], [-9.58, 11.94, 8.94], [-9.59, 13.94, 10.59], [-8.1, 11.86, 13.74], [-8.07, 13.9, 15.27], [-9.68, 11.96, 15.88], [-9.82, 13.95, 17.46], [-4.79, 3.97, 6.76], [-4.79, 5.96, 8.42], [-3.19, 11.94, 8.94], [-6.39, 5.97, 10.59], [-4.72, 4.12, 13.55], [-4.58, 5.98, 15.33], [-6.32, 4.01, 15.61], [-6.61, 5.84, 17.38], [-4.79, 7.96, 6.76], [-4.79, 9.95, 8.42], [-6.38, 7.96, 8.94], [-6.39, 9.95, 10.59], [-4.78, 7.91, 13.67], [-4.71, 9.96, 15.11], [-6.37, 7.91, 15.79], [-5.85, 9.82, 17.48], [-4.79, 11.94, 6.76], [-7.99, 5.96, 8.42], [-6.38, 11.94, 8.94], [-6.39, 13.94, 10.59], [-4.84, 11.95, 13.58], [-8.18, 5.89, 15.23], [-6.47, 11.73, 15.76], [-6.53, 13.72, 17.41], [-1.6, 3.97, 6.76], [-1.6, 5.96, 8.42], [-3.19, 3.98, 8.94], [-3.2, 5.97, 10.59], [-1.57, 3.9, 13.65], [-1.54, 5.99, 15.09], [-3.09, 4.0, 15.76], [-3.6, 6.14, 17.72], [-1.6, 7.96, 6.76], [-1.6, 9.95, 8.42], [-3.19, 7.96, 8.94], [-3.2, 9.95, 10.59], [-1.56, 7.96, 13.43], [-1.6, 10.02, 14.96], [-2.94, 7.97, 15.67], [-2.93, 9.97, 17.25], [-11.18, 7.96, 6.76], [-11.18, 9.95, 8.42], [-9.58, 15.93, 8.94], [-0.0, 1.98, 10.59], [-11.24, 8.01, 13.75], [-11.24, 9.99, 15.43], [-12.75, 8.02, 15.92], [0.31, 2.07, 17.82], [-11.18, 11.94, 6.76], [1.6, 5.96, 8.42], [0.01, 3.98, 8.94], [-0.0, 5.97, 10.59], [1.49, 4.0, 13.8], [1.38, 6.03, 15.38], [-0.15, 4.02, 15.96], [-0.39, 6.21, 17.45], [1.6, 7.96, 6.76], [-1.6, 1.98, 8.42], [0.01, 7.96, 8.94], [-0.0, 9.95, 10.59], [1.58, 8.01, 13.78], [-1.63, 1.99, 15.43], [-0.2, 8.11, 15.75], [-3.08, 2.37, 17.8], [-5.77, 7.8, 29.08], [-5.44, 9.68, 28.3], [-6.08, 6.1, 27.65], [-5.4, 9.96, 26.3], [-6.04, 6.37, 25.59], [-5.7, 8.28, 24.95], [-5.99, 6.57, 23.58], [-5.68, 8.5, 22.96], [-5.33, 10.4, 22.31], [-5.64, 8.68, 20.94], [-4.05, 7.49, 20.32], [-5.94, 7.01, 19.75], [-7.0, 10.87, 29.08], [-6.67, 12.74, 28.3], [-7.31, 9.16, 27.65], [-6.62, 13.03, 26.3], [-7.27, 9.43, 25.59], [-6.93, 11.34, 24.95], [-7.25, 9.65, 23.59], [-6.89, 11.57, 22.98], [-6.55, 13.47, 22.32], [-6.85, 11.76, 20.96], [-5.31, 10.58, 20.29], [-7.16, 10.07, 19.93], [-3.56, 10.26, 29.08], [-6.42, 4.16, 28.3], [-3.87, 8.55, 27.65], [-6.38, 4.45, 26.3], [-3.83, 8.82, 25.59], [-3.49, 10.73, 24.95], [-3.8, 9.04, 23.59], [-3.43, 10.94, 22.92], [-6.31, 4.88, 22.27], [-3.41, 11.12, 20.86], [-1.9, 9.91, 20.07], [-3.8, 9.34, 19.73], [-7.99, 5.35, 29.08], [-7.65, 7.23, 28.3], [-5.1, 11.61, 27.65], [-7.61, 7.51, 26.3], [-5.06, 11.88, 25.59], [-7.91, 5.83, 24.95], [-5.0, 12.1, 23.59], [-7.87, 6.04, 22.95], [-7.56, 7.95, 22.27], [-7.86, 6.23, 20.91], [-6.33, 5.09, 20.23], [-4.98, 12.43, 19.64], [-9.21, 8.42, 29.08], [-8.88, 10.29, 28.3], [-9.52, 6.71, 27.65], [-8.84, 10.58, 26.3], [-9.48, 6.98, 25.59], [-9.14, 8.89, 24.95], [-9.44, 7.2, 23.59], [-9.13, 9.1, 22.95], [-8.78, 11.02, 22.33], [-9.12, 9.29, 20.96], [-7.52, 8.16, 20.28], [-9.38, 7.53, 19.78], [-10.44, 11.48, 29.08], [-10.11, 13.36, 28.3], [-10.75, 9.77, 27.65], [-10.06, 13.64, 26.3], [-10.71, 10.04, 25.59], [-10.37, 11.96, 24.95], [-10.7, 10.26, 23.58], [-10.35, 12.18, 22.98], [-10.0, 14.08, 22.33], [-10.32, 12.36, 20.98], [-8.75, 11.23, 20.35], [-10.61, 10.71, 19.88], [1.11, 6.58, 29.08], [1.44, 8.45, 28.3], [0.8, 4.87, 27.65], [1.49, 8.74, 26.3], [0.84, 5.14, 25.59], [1.18, 7.05, 24.95], [0.85, 5.36, 23.59], [1.21, 7.28, 22.95], [-1.64, 1.19, 22.2], [1.28, 7.42, 20.9], [-9.93, 14.22, 20.28], [0.99, 5.65, 19.77], [-8.23, 13.93, 29.08], [-11.09, 7.84, 28.3], [-8.54, 12.23, 27.65], [-11.05, 8.12, 26.3], [-8.5, 12.5, 25.59], [-8.16, 14.41, 24.95], [-8.47, 12.72, 23.59], [-8.12, 14.64, 22.95], [-10.99, 8.56, 22.23], [-8.08, 14.82, 20.9], [-6.53, 13.64, 20.28], [-8.37, 13.04, 19.71], [0.12, 1.06, 29.08], [0.46, 2.94, 28.3], [-9.77, 15.29, 27.65], [0.5, 3.22, 26.3], [-9.73, 15.56, 25.59], [0.2, 1.54, 24.95], [3.09, 7.81, 23.58], [0.21, 1.73, 22.93], [0.55, 3.64, 22.3], [0.23, 1.87, 20.91], [-10.95, 8.77, 20.16], [-0.04, 0.11, 19.68], [-1.1, 4.13, 29.08], [-0.77, 6.0, 28.3], [-1.41, 2.42, 27.65], [-0.73, 6.29, 26.3], [-1.37, 2.69, 25.59], [-1.03, 4.6, 24.95], [-1.35, 2.88, 23.57], [-1.03, 4.8, 22.95], [-0.67, 6.7, 22.32], [-1.01, 4.94, 20.93], [0.57, 3.8, 20.32], [-1.28, 3.3, 19.76], [-2.33, 7.19, 29.08], [-2.0, 9.07, 28.3], [-2.64, 5.48, 27.65], [-1.95, 9.35, 26.3], [-2.6, 5.75, 25.59], [-2.26, 7.67, 24.95], [-2.58, 5.98, 23.58], [-2.22, 7.91, 22.95], [-1.88, 9.78, 22.19], [-2.18, 8.05, 20.91], [-0.59, 6.82, 20.31], [-2.45, 6.29, 19.99], [-0.12, 9.64, 29.08], [-2.98, 3.55, 28.3], [-0.43, 7.94, 27.65], [-2.94, 3.83, 26.3], [-0.39, 8.21, 25.59], [-3.24, 2.15, 24.95], [-0.35, 8.43, 23.58], [-3.21, 2.35, 22.88], [-2.88, 4.25, 22.19], [-3.22, 2.47, 20.84], [-1.61, 1.33, 20.1], [-0.31, 8.64, 19.73], [-4.54, 4.74, 29.08], [-4.21, 6.61, 28.3], [-4.85, 3.03, 27.65], [-4.17, 6.9, 26.3], [-4.81, 3.3, 25.59], [-4.47, 5.21, 24.95], [-4.76, 3.5, 23.57], [-4.44, 5.4, 22.93], [-4.1, 7.32, 22.32], [-4.44, 5.57, 20.9], [-2.92, 4.38, 20.13], [-4.83, 3.89, 19.58]], "relaxed_positions_A": [[-7.99, 7.96, 6.76], [-7.99, 9.95, 8.42], [-9.58, 7.96, 8.94], [-9.59, 9.95, 10.59], [-8.02, 7.96, 13.83], [-8.35, 9.93, 15.4], [-9.75, 7.93, 15.98], [-8.99, 9.57, 17.98], [-7.99, 11.94, 6.76], [-7.99, 13.93, 8.42], [-9.58, 11.94, 8.94], [-9.59, 13.94, 10.59], [-8.11, 11.86, 13.75], [-8.05, 13.9, 15.27], [-9.68, 11.98, 15.9], [-9.87, 13.97, 17.46], [-4.79, 3.97, 6.76], [-4.79, 5.96, 8.42], [-3.19, 11.94, 8.94], [-6.39, 5.97, 10.59], [-4.71, 4.13, 13.58], [-4.58, 5.97, 15.38], [-6.33, 4.0, 15.63], [-6.62, 5.84, 17.39], [-4.79, 7.96, 6.76], [-4.79, 9.95, 8.42], [-6.38, 7.96, 8.94], [-6.39, 9.95, 10.59], [-4.81, 7.89, 13.71], [-4.69, 9.96, 15.11], [-6.35, 7.93, 15.86], [-5.85, 9.89, 17.52], [-4.79, 11.94, 6.76], [-7.99, 5.96, 8.42], [-6.38, 11.94, 8.94], [-6.39, 13.94, 10.59], [-4.86, 11.96, 13.61], [-8.24, 5.89, 15.28], [-6.48, 11.75, 15.78], [-6.61, 13.75, 17.45], [-1.6, 3.97, 6.76], [-1.6, 5.96, 8.42], [-3.19, 3.98, 8.94], [-3.2, 5.97, 10.59], [-1.58, 3.9, 13.64], [-1.55, 5.98, 15.08], [-3.09, 4.0, 15.8], [-3.56, 6.15, 17.74], [-1.6, 7.96, 6.76], [-1.6, 9.95, 8.42], [-3.19, 7.96, 8.94], [-3.2, 9.95, 10.59], [-1.54, 7.95, 13.44], [-1.71, 10.01, 14.92], [-2.95, 7.96, 15.66], [-2.95, 9.95, 17.29], [-11.18, 7.96, 6.76], [-11.18, 9.95, 8.42], [-9.58, 15.93, 8.94], [-0.0, 1.98, 10.59], [-11.26, 8.01, 13.77], [-11.16, 10.01, 15.38], [-12.67, 8.08, 15.98], [0.34, 2.06, 17.8], [-11.18, 11.94, 6.76], [1.6, 5.96, 8.42], [0.01, 3.98, 8.94], [-0.0, 5.97, 10.59], [1.48, 4.01, 13.81], [1.27, 6.01, 15.4], [-0.22, 4.0, 16.02], [-0.41, 6.23, 17.47], [1.6, 7.96, 6.76], [-1.6, 1.98, 8.42], [0.01, 7.96, 8.94], [-0.0, 9.95, 10.59], [1.59, 8.0, 13.85], [-1.64, 2.0, 15.4], [-0.27, 8.16, 15.79], [-3.07, 2.31, 17.77], [-5.76, 7.69, 29.13], [-5.43, 9.56, 28.35], [-6.07, 5.98, 27.7], [-5.39, 9.85, 26.35], [-6.03, 6.25, 25.64], [-5.69, 8.16, 25.0], [-5.99, 6.54, 23.64], [-5.66, 8.48, 23.02], [-5.32, 10.38, 22.38], [-5.64, 8.68, 20.99], [-4.02, 7.51, 20.39], [-5.91, 7.02, 19.78], [-6.99, 10.75, 29.13], [-6.66, 12.63, 28.35], [-7.3, 9.04, 27.7], [-6.61, 12.91, 26.35], [-7.26, 9.31, 25.64], [-6.92, 11.23, 25.0], [-7.24, 9.61, 23.64], [-6.88, 11.55, 23.04], [-6.54, 13.45, 22.37], [-6.86, 11.76, 21.0], [-5.3, 10.61, 20.38], [-7.15, 10.06, 19.96], [-3.55, 10.14, 29.13], [-6.41, 4.04, 28.35], [-3.86, 8.43, 27.7], [-6.37, 4.33, 26.35], [-3.82, 8.7, 25.64], [-3.48, 10.61, 25.0], [-3.79, 9.01, 23.64], [-3.42, 10.92, 22.98], [-6.28, 4.85, 22.31], [-3.39, 11.13, 20.9], [-1.9, 9.93, 20.11], [-3.81, 9.36, 19.77], [-7.98, 5.23, 29.13], [-7.64, 7.11, 28.35], [-5.09, 11.5, 27.7], [-7.6, 7.39, 26.35], [-5.05, 11.77, 25.64], [-7.9, 5.71, 25.0], [-4.99, 12.06, 23.64], [-7.86, 6.01, 22.99], [-7.54, 7.93, 22.32], [-7.86, 6.25, 20.93], [-6.33, 5.11, 20.27], [-5.0, 12.44, 19.66], [-9.2, 8.3, 29.13], [-8.87, 10.17, 28.35], [-9.51, 6.59, 27.7], [-8.83, 10.46, 26.35], [-9.47, 6.86, 25.64], [-9.13, 8.77, 25.0], [-9.43, 7.15, 23.64], [-9.12, 9.08, 23.0], [-8.77, 10.99, 22.39], [-9.12, 9.28, 20.99], [-7.51, 8.17, 20.31], [-9.39, 7.52, 19.76], [-10.43, 11.36, 29.13], [-10.1, 13.24, 28.35], [-10.74, 9.66, 27.7], [-10.06, 13.52, 26.35], [-10.7, 9.93, 25.64], [-10.36, 11.84, 25.0], [-10.69, 10.22, 23.63], [-10.34, 12.16, 23.04], [-9.99, 14.06, 22.38], [-10.33, 12.35, 21.0], [-8.74, 11.22, 20.41], [-10.62, 10.7, 19.89], [1.12, 6.46, 29.13], [1.45, 8.34, 28.35], [0.81, 4.75, 27.7], [1.5, 8.62, 26.35], [0.85, 5.02, 25.64], [1.19, 6.94, 25.0], [0.86, 5.33, 23.64], [1.23, 7.27, 23.0], [-1.64, 1.18, 22.23], [1.28, 7.46, 20.93], [-9.96, 14.22, 20.35], [0.97, 5.67, 19.81], [-8.22, 13.82, 29.13], [-11.08, 7.72, 28.35], [-8.53, 12.11, 27.7], [-11.04, 8.01, 26.35], [-8.49, 12.38, 25.64], [-8.15, 14.29, 25.0], [-8.46, 12.69, 23.65], [-8.11, 14.62, 22.99], [-10.98, 8.54, 22.26], [-8.08, 14.83, 20.92], [-6.54, 13.65, 20.35], [-8.39, 13.04, 19.74], [0.13, 0.94, 29.13], [0.47, 2.82, 28.35], [-9.76, 15.17, 27.7], [0.51, 3.1, 26.35], [-9.72, 15.44, 25.64], [0.21, 1.42, 25.0], [3.09, 7.78, 23.63], [0.23, 1.71, 22.96], [0.57, 3.62, 22.34], [0.23, 1.89, 20.92], [-10.95, 8.77, 20.17], [-0.05, 0.09, 19.67], [-1.09, 4.01, 29.13], [-0.76, 5.88, 28.35], [-1.4, 2.3, 27.7], [-0.72, 6.17, 26.35], [-1.36, 2.57, 25.64], [-1.02, 4.48, 25.0], [-1.34, 2.85, 23.61], [-1.01, 4.79, 23.01], [-0.66, 6.69, 22.39], [-1.02, 4.94, 20.97], [0.57, 3.83, 20.35], [-1.27, 3.32, 19.74], [-2.32, 7.07, 29.13], [-1.99, 8.95, 28.35], [-2.63, 5.37, 27.7], [-1.95, 9.23, 26.35], [-2.59, 5.64, 25.64], [-2.25, 7.55, 25.0], [-2.56, 5.95, 23.63], [-2.2, 7.9, 23.01], [-1.87, 9.78, 22.24], [-2.16, 8.07, 20.96], [-0.59, 6.85, 20.4], [-2.45, 6.3, 20.01], [-0.11, 9.53, 29.13], [-2.97, 3.43, 28.35], [-0.42, 7.82, 27.7], [-2.93, 3.72, 26.35], [-0.38, 8.09, 25.64], [-3.23, 2.03, 25.0], [-0.34, 8.41, 23.63], [-3.2, 2.34, 22.93], [-2.87, 4.24, 22.24], [-3.2, 2.5, 20.87], [-1.6, 1.36, 20.12], [-0.33, 8.63, 19.71], [-4.54, 4.62, 29.13], [-4.2, 6.5, 28.35], [-4.84, 2.91, 27.7], [-4.16, 6.78, 26.35], [-4.8, 3.18, 25.64], [-4.46, 5.1, 25.0], [-4.74, 3.48, 23.6], [-4.42, 5.4, 22.98], [-4.08, 7.3, 22.37], [-4.43, 5.58, 20.93], [-2.9, 4.4, 20.16], [-4.84, 3.89, 19.58]], "largest_force_eV_per_A": 0.075}, "run_times": ["structure search with the learned potential PET-MAD and D3 (236 atoms): 368 s on 16 vCPUs (Intel Xeon).", "r²SCAN+rVV10 relaxation of a slab in our DFT code, 3 runs (80 to 236 atoms): 123 to 747 s each on 16 vCPUs (AMD EPYC, Intel Xeon).", "r²SCAN+rVV10 single point of a slab in our DFT code, 3 runs (80 to 236 atoms): 81 to 595 s each on 16 vCPUs (AMD EPYC, Intel Xeon)."]}